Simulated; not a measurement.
{"formula": "LaCu7O12", "space_group": "Im-3", "property": "band gap", "method": {"name": "HSE06, without phonons or spin–orbit coupling", "program": "dft", "known_error": "In our tests on nine magnetic oxides of copper, HSE06's gap was always wider than the measured one, by 1.4 eV on average."}, "notes": ["Whether the gap is direct is judged in the zone of the magnetic cell, which is twice as large as the crystal's primitive cell and folds its bands.", "HSE06 can hold up moments and open a false gap in a compound of more than divalent copper that is really a metal.", "The remaining notes are on the crystal's structure and ground state.", "r²SCAN can choose the wrong magnetic order, or give one to a crystal that really has none."], "structure": {"cell": {"a": 7.291}, "sites": [["La", "2a", 0, 0, 0], ["Cu", "6b", 0, 0.5, 0.5], ["Cu", "8c", 0.25, 0.25, 0.25], ["O", "24g", 0, 0.1723, 0.3132]], "relaxed_in": "r²SCAN", "starting_structure": "a calculated one from the Alexandria database"}, "values": {"band_gap_eV": 1.78, "gap_type": "indirect", "least_direct_gap_eV": 1.94, "sizes_of_the_largest_moments_within_atomic_spheres_μB": {"Cu": 1.03}}, "ground_state": {"method": "r²SCAN", "program": "dft", "energy_above_hull_meV_per_atom": 4, "band_gap_eV": 0.38, "magnetic_order": "antiferromagnetic"}, "run_times": {"this_property": ["HSE06 single point with band energies (40 atoms, 3×3×3 k-mesh, bands at 3 k-points, spin-polarised): 5.6 min on 32 vCPUs (AMD EPYC)."]}}